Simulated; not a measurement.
{"formula": "C17H14S", "space_group": "P-1", "property": "orbital make-up of the electronic states", "method": {"name": "r²SCAN+rVV10, with Löwdin's projections of the states", "program": "our DFT code", "known_error": "In our tests on 61 crystals, our DFT code and VASP agreed within 0.05 eV on a centre and 1 point on a share nine times in ten, but another choice of orbitals often changes a share by 10 to 60% of itself, and typically moves a centre by 0.1 eV, or by 0.3 for an early metal's d and 0.7 for a metal's p."}, "notes": ["Our DFT code projects the states on free atoms' orbitals, made orthogonal by Löwdin's method, and our own script averages over energy, so counts and shares are approximate.", "A shell's centre is the mean energy of the middle 80% of its filled states, over all its element's atoms, and its marks are the means around their 10% and 90% points. Its count includes its share of the bonds, so a formally empty shell has one too.", "Energies are from the valence-band top, and states are counted down to −12 eV, or −17 for C 2p and S 3p. A shell may have gaps between its marks, so its centre is a mean and needn't be a level. Weight in a distant band can pull a mark far out, and the centre too.", "The shares of the highest filled and the lowest empty state are means over any states that are degenerate with them. Those within 0.3 eV can differ, since a flatter band nearby can outweigh that state.", "The rest of the states lies in shells that aren't named, such as most elements' outer s, or in no orbital, as between the atoms.", "The remaining notes are on the crystal's structure and ground state.", "In a crystal of molecules, the gap in r²SCAN+rVV10 was typically 35 to 45% narrower than by G₀W₀ in our tests."], "values": {"filled_shells": {"C 2p": {"electrons_per_atom": 3.1, "centre_eV": null, "lower_mark_eV": null, "upper_mark_eV": -1.5}, "H 1s": {"electrons_per_atom": 0.7, "centre_eV": -5.8, "lower_mark_eV": -9.9, "upper_mark_eV": -3.1}, "S 3p": {"electrons_per_atom": 3.9, "centre_eV": -3.76, "lower_mark_eV": -8.2, "upper_mark_eV": -0.6}}, "shares_within_0.3_eV_of_the_valence_band_top_percent": {"C 2p": 71, "S 3p": 23, "H 1s": 5, "the rest": 1}, "shares_within_0.3_eV_of_the_conduction_band_bottom_percent": {"C 2p": 86, "S 3p": 4, "H 1s": 3, "the rest": 7}, "shares_of_the_highest_filled_state_percent": {"C 2p": 68, "S 3p": 26, "H 1s": 4, "the rest": 1}, "shares_of_the_lowest_empty_state_percent": {"C 2p": 80, "S 3p": 8, "H 1s": 4, "the rest": 9}}, "structure": {"cell": {"a": 8.063, "b": 8.231, "c": 10.37, "alpha": 105.56, "beta": 106.11, "gamma": 104.19}, "sites": [["C", "2i", 0.0219, 0.2324, 0.4457], ["C", "2i", 0.0542, 0.0329, 0.2452], ["C", "2i", 0.0748, 0.9263, 0.8487], ["C", "2i", 0.1036, 0.1126, 0.3931], ["C", "2i", 0.106, 0.7251, 0.6484], ["C", "2i", 0.1546, 0.8032, 0.7969], ["C", "2i", 0.1658, 0.6101, 0.9525], ["C", "2i", 0.1864, 0.4271, 0.8859], ["C", "2i", 0.2794, 0.7507, 0.9044], ["C", "2i", 0.3201, 0.5681, 0.3332], ["C", "2i", 0.3409, 0.4763, 0.8347], ["C", "2i", 0.3358, 0.7473, 0.3628], ["C", "2i", 0.3909, 0.6513, 0.8468], ["C", "2i", 0.4285, 0.2011, 0.7394], ["C", "2i", 0.4319, 0.5051, 0.2668], ["C", "2i", 0.4407, 0.3811, 0.7701], ["C", "2i", 0.4599, 0.8615, 0.3264], ["H", "2i", 0.0222, 0.6016, 0.9188], ["H", "2i", 0.06, 0.2946, 0.5611], ["H", "2i", 0.0606, 0.3326, 0.7962], ["H", "2i", 0.1152, 0.9903, 0.9641], ["H", "2i", 0.1168, 0.9389, 0.203], ["H", "2i", 0.1676, 0.63, 0.6062], ["H", "2i", 0.205, 0.0827, 0.4674], ["H", "2i", 0.2155, 0.3614, 0.9642], ["H", "2i", 0.2208, 0.6541, 0.0694], ["H", "2i", 0.2246, 0.4799, 0.3617], ["H", "2i", 0.2518, 0.7996, 0.4163], ["H", "2i", 0.3312, 0.1123, 0.7663], ["H", "2i", 0.366, 0.8727, 0.9989], ["H", "2i", 0.4695, 1.0009, 0.3512], ["S", "2i", 0.439, 0.2873, 0.2197]], "relaxed_in": "r²SCAN+rVV10", "starting_structure": "a measured one from the Crystallography Open Database"}, "ground_state": {"method": "r²SCAN+rVV10", "program": "our DFT code", "energy_above_hull_meV_per_atom": 143, "magnetic_order": "none"}, "notes_on_the_results": {"notes": ["Part of C 2p lies far down, among the s bands, which pull its lower mark down to −11.6 eV, and can pull its centre too, which comes out at −5.40 eV, so neither is given as a value."]}, "run_times": {"this_property": ["Our DFT code, r²SCAN+rVV10 single point with density of states (64 atoms, 48 k-points, 384-point k-mesh for the density of states): 2.5 min on 16 vCPUs (AMD EPYC)."]}}